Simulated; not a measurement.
{"formula": "ZnMnS2", "space_group": "P3m1", "property": "relaxed structure and formation energy", "method": {"name": "r²SCAN", "program": "dft", "known_error": "On compounds other than oxides and halides in our tests, it missed measured formation enthalpies by 0.06 eV per atom and volumes by 1.6% on average. Its competing phases and elements may have used one too. Put on one zero, their energies agreed within 0.13 meV per atom in nine of ten, but about one magnetic run in fifty ended in another state."}, "notes": ["A learned potential took the relaxation's first steps, and DFT finished it. No distortion of lower symmetry was looked for, except any that an order of spins or orbitals brings, so the crystal may be unstable against one.", "The hull is built from a list of measured and predicted phases of these elements, in the same method. Most of those were relaxed by a learned potential and then loosely by DFT, which in a few left the potential's cell as it was.", "In our tests the cohesive energies of 22 transition metals missed by 0.4 eV per atom on average, and a compound carries its elements' errors in proportion.", "A label such as S1 counts that element's sites, in the structure's order.", "The formation energy is relative to hcp Zn, antiferromagnetic δ-Mn (lower in r²SCAN than its usual form) and orthorhombic S₈.", "The relaxed crystal is itself among the listed phases, one from the Materials Project.", "Its gap is called direct or indirect in the zone of the magnetic cell, which is 4 times as large as the crystal's primitive cell and folds its bands.", "r²SCAN can choose the wrong magnetic order, or give one to a crystal that really has none."], "caution": "Some of these results are doubtful; see the notes after them.", "values": {"formation_energy_eV_per_atom": -1.034, "energy_above_hull_meV_per_atom": 17, "cohesive_energy_eV_per_atom": 3.69, "band_gap_eV": 2.39, "gap_is_direct": false, "least_direct_gap_eV": 2.47, "density_g_per_cm3": 3.73, "volume_Å3_per_atom": 20.52, "magnetic_order": "antiferromagnetic", "kind_of_order_is_decided_in_this_method": true, "net_moment_μB_per_formula_unit": 0.0, "dimensions_of_bonding": 3, "is_polar": true, "nearest_neighbours_Å": {"Zn–S": 2.34, "Mn–S": 2.38}, "neighbours": {"Zn": "4 S (1 at 2.34 and 3 at 2.35 Å) [ZnS₄ tetrahedron]", "Mn": "4 S (3 at 2.38 and 1 at 2.42 Å) [MnS₄ tetrahedron]", "S1": "1 Zn at 2.34 Å and 3 Mn at 2.38 Å", "S2": "3 Zn at 2.35 Å and 1 Mn at 2.42 Å"}, "shortest_distances_of_other_pairs_Å": {"Zn–Zn": 3.85, "Mn–Mn": 3.85, "Zn–Mn": 3.89}, "lowest_mixture_of_other_formulas": [{"formula": "MnS", "space_group": "F-43m", "share_of_atoms": 0.5, "formation_energy_eV_per_atom": -1.12, "structure_is_from": "the Materials Project"}, {"formula": "ZnS", "space_group": "F-43m", "share_of_atoms": 0.5, "formation_energy_eV_per_atom": -0.982, "structure_is_from": "the Materials Project"}], "energy_above_that_mixture_meV_per_atom": 17}, "structure": {"cell": {"a": 3.851, "c": 6.393}, "sites": [["Zn", "1a", 0, 0, 0], ["Mn", "1b", "1/3", "2/3", 0.4988], ["S", "1a", 0, 0, 0.6338], ["S", "1b", "1/3", "2/3", 0.1204]], "relaxed_in": "r²SCAN", "before_relaxation": {"source": "a calculated one from the Materials Project", "space_group": "P3m1", "cell": {"a": 3.888, "c": 6.386}, "sites": [["Zn", "1a", 0, 0, 0], ["Mn", "1b", "1/3", "2/3", 0.497], ["S", "1a", 0, 0, 0.6342], ["S", "1b", "1/3", "2/3", 0.1182]]}}, "notes_on_the_results": {"notes": ["Through its 4 S, Zn shares corners with 6 Zn (Zn–S–Zn 110°) and 6 Mn. Through its 4 S, Mn shares corners with 6 Zn and 6 Mn (Mn–S–Mn 108°).", "The MnS in the mixture lies 45 meV per atom below its usual form, which is in space group Fm-3m (COD 9008675).", "Another structure of this formula, one built by analogy with a form of ZnMnSe₂, in space group R3m, is level with the crystal, and has nearly the same volume.", "A non-collinear magnetic order, of which none was calculated, is likely to be lower.", "In its magnetic order, a distortion strains the crystal by up to 0.2% and shifts atoms by up to 0.02 Å, which is averaged out in the structure that is given. Before that averaging, Mn has 4 S at 2.37 to 2.42 Å.", "Without a U, the gap in r²SCAN of a compound with moments on an open d shell can be several times too narrow."]}, "run_times": {"relaxation_and_ground_state": ["The learned potential PET-OMat, first guess at the structure, which DFT may not use (4 atoms): 9 s on 4 vCPUs (AMD EPYC).", "r²SCAN single point, 12 runs (spin-polarised): from 3 s (4 atoms, 144 k-points) to 51 s (8 atoms, 288 k-points) on 4 vCPUs, summing to 2.8 min.", "r²SCAN single point, 2 runs (16 atoms, spin-polarised): 6 s (48 k-points, light settings) and 15 s (144 k-points) on 16 vCPUs (AMD EPYC).", "r²SCAN relaxation, 2 runs (spin-polarised, 5 steps): 11 s (4 atoms, 144 k-points) and 19 s (8 atoms, 54 k-points) on 4 vCPUs (Intel Xeon Platinum 8488C).", "r²SCAN relaxation (16 atoms, 36 k-points, spin-polarised, 4 steps): 8 s on 16 vCPUs (AMD EPYC).", "r²SCAN single point with band energies, 3 runs (16 atoms, 144 k-points, spin-polarised): from 19 s (bands at 10 k-points) to 35 s (bands at 74 k-points) on 16 vCPUs (AMD EPYC), summing to 81 s.", "Together these used 43 vCPU-minutes."]}}